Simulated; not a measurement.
{"formula": "MgFeV(P2O7)2", "space_group": "P1", "property": "barrier to an ion's migration", "of": {"ion": "Mg", "charge": 2, "mechanism": "vacancy", "path": "the easiest"}, "method": {"name": "r²SCAN+U (U = 2.5 eV on Fe and 1 eV on V) in a supercell, on paths from nudged elastic bands in the learned potential PET-OMat", "program": "The DFT code, with UPET 0.3.1 and ASE 3.30 for the paths", "known_error": "For doubly charged ions in magnets we have compared only two barriers with measurements, and r²SCAN+U was within the measured range for Co in CoO, and 0.4 eV above it for Ni in NiO, where half of that came from a saddle that ended in a higher electronic state."}, "notes": ["The remaining notes are on the crystal's structure and ground state.", "In our tests on oxides, the gap in r²SCAN with a U missed measured ones by 0.5 eV on average, and was about as often too wide as too narrow.", "r²SCAN+U can choose the wrong magnetic order, or give one to a crystal that really has none."], "caution": "Some of these results are doubtful; see the notes after them.", "values": {"barrier_eV": null}, "structure": {"cell": {"a": 4.916, "b": 6.769, "c": 8.079, "alpha": 93.91, "beta": 92.62, "gamma": 105.58}, "sites": [["Mg", "1a", -0.0154, 0.0006, 0.0021], ["Fe", "1a", 0.7456, 0.4897, 0.167], ["V", "1a", 0.8001, 0.0647, 0.6184], ["P", "1a", 0.1629, 0.2612, 0.3144], ["P", "1a", 0.2011, 0.8564, 0.4038], ["P", "1a", 0.411, 0.3142, 0.8084], ["P", "1a", 0.4507, 0.7447, 0.9122], ["O", "1a", 0.0217, 0.2739, 0.4727], ["O", "1a", 0.0386, 0.8854, 0.5531], ["O", "1a", 0.0689, 0.6561, 0.2994], ["O", "1a", 0.1046, 0.1817, 0.807], ["O", "1a", 0.1708, 0.0246, 0.2708], ["O", "1a", 0.1747, 0.7821, 0.9522], ["O", "1a", 0.3929, 0.5426, 0.7886], ["O", "1a", 0.4648, 0.3964, 0.3187], ["O", "1a", 0.5146, 0.8975, 0.4448], ["O", "1a", 0.5466, 0.3085, 0.9801], ["O", "1a", 0.5737, 0.259, 0.6681], ["O", "1a", 0.6369, 0.7233, 0.0668], ["O", "1a", 0.645, 0.9147, 0.825], ["O", "1a", 0.9812, 0.2751, 0.1564]], "relaxed_in": "r²SCAN+U (U = 2.5 eV on Fe and 1 eV on V)", "starting_structure": "a calculated one from the Alexandria database"}, "ground_state": {"method": "r²SCAN+U", "program": "dft", "energy_above_hull_meV_per_atom": 30, "magnetic_order": "ferrimagnetic", "kind_of_order_is_decided_in_this_method": false}, "notes_on_the_results": {"notes": ["Those differ slightly, which adds to the error of any difference between the runs, and can by itself fail a check.", "No barrier is given, since with the charge of Mg as a simple ion, the saddle's supercell has no gap left, so either that isn't its charge or the supercell is too small.", "The search ran in the learned potential PET-OMat, in a supercell of 84 atoms that repeats every 10.2 Å, with the crystal's lattice held. The vacancy is made by removing Mg²⁺, against a uniform background charge.", "As the potential relaxes it, without DFT, the vacancy can rest in several forms. The lowest turned up only along one of the paths, and is on a single site. Another, which is as low, is on a single site. In r²SCAN+U, with the potential's correction for the cell's size, the plain vacancy is the lowest, and the form that turned up along a path is 0.09 eV higher.", "Energies are counted from the vacancy's lowest form, and the potential's values, with the same correction for the cell's size, are in brackets. Those values and all of the potential's other figures below come from structures that the potential relaxed and DFT didn't. The hop calculated in r²SCAN+U is one of 4.92 Å along a, with its saddle at 2.13 eV (1.67).", "The potential's own energies, on structures that it relaxed and DFT didn't, give 1.67 eV. Taken as they stand, DFT's give a path along a at 2.13 eV, which includes +0.10 eV for the cell's size, from structures that the potential relaxed and DFT didn't. That figure fails a check, so it may be far off, and doesn't count as a value.", "In the supercell the potential has 1.66 eV for the saddle that limits its own easiest path, and on the same structures, with no atom moved, a second potential, MACE-MPA-0, has 1.66 eV.", "The remaining notes are on the crystal's structure and ground state.", "The magnetic order is undecided, since the lowest states are too close to rank with confidence."]}, "run_times": {"this_property": ["The learned potential PET-OMat, relaxations and nudged elastic bands for a vacancy's hops, then single points of the smaller cell in MACE-MPA-0 (83 atoms, at least 3 paths, minima and saddles relaxed again with 251 atoms): 77 min on 16 vCPUs (AMD EPYC).", "The learned potential PET-OMat, finite-difference Hessian to precondition DFT's steps, 3 runs (83 atoms): 74 to 76 s each on 4 vCPUs (AMD EPYC), summing to 3.8 min.", "r²SCAN+U single point, with its SCF unconverged, 4 runs (83 atoms, 1 k-point, spin-polarised, charged cell): 5.5 to 14 min each on 4 vCPUs, summing to 37 min.", "r²SCAN+U single point, 5 runs (83 atoms, 1 k-point, spin-polarised, charged cell): 4.1 to 7.4 min each on 16 vCPUs, summing to 27 min.", "r²SCAN+U single point, 4 runs (83 atoms, 1 k-point, spin-polarised, charged cell): 4.3 to 7.8 min each on 4 vCPUs, summing to 23 min.", "r²SCAN+U single point, 6 runs (83 atoms, 1 k-point, spin-polarised, charged cell): 72 s to 2.0 min each on 4 vCPUs (Intel Xeon), summing to 9.0 min.", "Together these used 33 vCPU-hours."]}}